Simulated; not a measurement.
{"formula": "LaYRhGe", "space_group": "Amm2", "property": "orbital make-up of the electronic states", "method": {"name": "r²SCAN, with Löwdin's projections of the states", "program": "our DFT code", "known_error": "In our tests on 61 crystals, our DFT code and VASP agreed within 0.05 eV on a centre and 1 point on a share nine times in ten, but another choice of orbitals often changes a share by 10 to 60% of itself, and typically moves a centre by 0.1 eV, or by 0.3 for an early metal's d and 0.7 for a metal's p."}, "notes": ["Our DFT code projects the states on free atoms' orbitals, made orthogonal by Löwdin's method, and our own script averages over energy, so counts and shares are approximate.", "A shell's centre is the mean energy of the middle 80% of its filled states, over all its element's atoms, and its marks are the means around their 10% and 90% points. Its count includes its share of the bonds, so a formally empty shell has one too.", "Energies are from the Fermi level, and states are counted down to −12 eV, or −17 for La 5d, Y 4d, Ge 4s and Ge 4p. A shell may have gaps between its marks, so its centre is a mean and needn't be a level. Weight in a distant band can pull a mark far out, and the centre too.", "Densities of states are of both spins, and are converged to about 5%, except beside narrow peaks and in dips. Those at the Fermi level are averaged over about 0.1 eV, so beside a steep edge they take in its tail.", "The rest of the states lies in shells that aren't named, such as most elements' outer s, or in no orbital, as between the atoms. Most metals' empty p shells aren't projected on, so their neighbours' counts and shares take in part of that weight.", "The d shells of La and Y are wide enough to take in part of the neighbours' states, so their weight in the filled states and at the Fermi level can be too high.", "The f shell of La is empty in the free atom, so its count is mixed in from other states, and its weight in the filled states and at the Fermi level depends much on the projection."], "values": {"filled_shells": {"La 5d": {"electrons_per_atom": 2.2, "centre_eV": -2.28, "lower_mark_eV": -5.2, "upper_mark_eV": -0.4}, "La 4f": {"electrons_per_atom": 0.2, "centre_eV": -1.9, "lower_mark_eV": -3.4, "upper_mark_eV": -0.3}, "Y 4d": {"electrons_per_atom": 1.8, "centre_eV": -2.14, "lower_mark_eV": -6.0, "upper_mark_eV": -0.3}, "Rh 4d": {"electrons_per_atom": 8.3, "centre_eV": -2.67, "lower_mark_eV": -3.6, "upper_mark_eV": -1.4}, "Ge 4s": {"electrons_per_atom": 1.3, "centre_eV": -8.68, "lower_mark_eV": -9.0, "upper_mark_eV": -6.9}, "Ge 4p": {"electrons_per_atom": 3.1, "centre_eV": -2.45, "lower_mark_eV": -3.9, "upper_mark_eV": -0.8}}, "states_at_the_fermi_level_per_eV_per_atom": 0.64, "mean_states_per_eV_per_atom_in_ranges_from_the_fermi_level": {"−1.5 to 0 eV": 0.59, "−0.3 to 0 eV": 0.62, "0 to 0.3 eV": 0.64, "0 to 1.5 eV": 0.82}, "shares_at_the_fermi_level_percent": {"Y 4d": 29, "La 5d": 29, "Rh 4d": 13, "Ge 4p": 10, "La 4f": 3, "the rest": 16}, "states_at_the_fermi_level_per_eV_per_atom_of_its_element": {"La 5d": 0.73, "La 4f": 0.077, "Y 4d": 0.75, "Rh 4d": 0.33, "Ge 4s": 0.01, "Ge 4p": 0.25}}, "structure": {"cell": {"a": 4.422, "b": 4.427, "c": 9.8}, "sites": [["La", "2a", 0, 0, 0], ["Y", "2b", 0.5, 0, 0.2911], ["Rh", "2a", 0, 0, 0.7411], ["Ge", "2b", 0.5, 0, 0.5953]], "relaxed_in": "r²SCAN", "starting_structure": "a calculated one from the Alexandria database"}, "ground_state": {"method": "r²SCAN", "program": "our DFT code", "energy_above_hull_meV_per_atom": 56, "magnetic_order": "none"}, "notes_on_the_results": {"notes": ["Within 1.5 eV of the Fermi level the density of states, per eV and atom and averaged over about 0.1 eV, is highest (1.20) at +1.15 eV. Within 1.5 eV of the Fermi level it is lowest (0.33) at −0.65 eV."]}, "run_times": {"this_property": ["Our DFT code, r²SCAN single point with density of states (4 atoms, 648 k-points, 3,840-point k-mesh for the density of states): 23 s on 16 vCPUs (AMD EPYC)."]}}